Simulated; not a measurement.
{"series": "MoH2Cp2* + O* → MoH2(Cp)* + cyclo[CH(O)CHCHCHCH]* (Cp is cyclopentadienyl, C5H5), on the clean faces of conductors", "what_changes": "the face", "about": "These values are gathered from the members' own records, and the series may have further members that aren't given here. A pair of members is compared in the methods that have both. The methods disagree on it if two put it in opposite orders, each by more than any stated margin, and it's otherwise too close to tell if one is within that margin. Signs are counted likewise. A percentage is null where the mean size is within the margin. Agreement between methods doesn't show that they're right.", "quantities": [{"quantity": "the reaction's energy, in eV", "methods_and_checks": ["Plane-wave PAW DFT. rev-vdW-DF2 made the structures and vibrations, from starts that learned potentials proposed, and r²SCAN+rVV10, optB88-vdW and RPBE are single points on those structures. optB88-vdW is close kin to rev-vdW-DF2, so their agreement shows little, and RPBE has no dispersion, so it binds large fragments too weakly. A star marks what is adsorbed. Each fragment is alone in its cell on a clean face, where a film that grows is crowded and rough. Energies are electronic, with no zero-point energy unless they say so. Against 9 binding energies of H, O and small molecules on Ru, Rh and Ir, derived from measurements, the mean absolute error was 0.33 eV (29% of the mean size) in rev-vdW-DF2, 0.49 (43%) in r²SCAN+rVV10, 0.33 (29%) in optB88-vdW and 0.29 (25%) in RPBE. In rev-vdW-DF2, all of them were too strong. RPBE's error is mostly that of NH₃ and two alkanes, which it binds too weakly or not at all. In rev-vdW-DF2, 7 differences between them of over 0.2 eV (0.61 on average) were 25% off, and 100% had the right sign. So rev-vdW-DF2 missed our pass mark (0.2 eV and 25%, with differences under 50% off and 85% right in sign). Trends between faces are barely tested. No measured case had a halogen, a precursor or a large ligand, or was on Mo or a compound. In all 26 whole reactions that were checked against tabulated enthalpies (of metal halides, carbonyls and RuO₄), all four methods put the way from the gaseous precursor to the film too far uphill, by a mean 1.6 to 1.9 eV a molecule (47% to 57% of the mean size). Their spread doesn't show this error, and how it's shared among the steps is unknown."], "members": [{"member": "Mo(110)", "note": "MoH2Cp2* has a ring that lies on the slab, and holds its Mo by only one carbon, so it's well on the way to splitting.", "rev-vdW-DF2": 1.33, "r²SCAN+rVV10": 1.35, "optB88-vdW": 1.26, "RPBE": 0.97}, {"member": "Mo(111)", "note": "MoH2Cp2* has a ring that lies on the slab, and holds its Mo by only one carbon, so it's well on the way to splitting.", "rev-vdW-DF2": 0.9, "r²SCAN+rVV10": 0.94, "optB88-vdW": 0.83, "RPBE": 0.24}, {"member": "Mo(321)", "note": "MoH2Cp2* has a ring that lies on the slab, and holds its Mo by only one carbon, so it's well on the way to splitting.", "rev-vdW-DF2": 0.18, "r²SCAN+rVV10": 0.16, "optB88-vdW": 0.38, "RPBE": 0.56}], "agreement": {"margin": 0.05, "all methods but RPBE": {"on_each_member's_sign": {"agree": 3, "disagree": 0}, "on_each_pair's_order": {"agree": 3, "disagree": 0}}, "all methods": {"on_each_member's_sign": {"agree": 3, "disagree": 0}, "on_each_pair's_order": {"agree": 2, "disagree": 1}}, "r²SCAN+rVV10 against rev-vdW-DF2": {"on_each_member's_sign": {"agree": 3, "disagree": 0}, "on_each_pair's_order": {"agree": 3, "disagree": 0}, "mean_difference": 0.0133, "mean_absolute_difference_as_percent_of_the_mean_size": 3.3, "mean_absolute_difference_in_changes_between_members_as_percent_of_their_mean_size": 5.2}, "optB88-vdW against rev-vdW-DF2": {"on_each_member's_sign": {"agree": 3, "disagree": 0}, "on_each_pair's_order": {"agree": 3, "disagree": 0}, "mean_difference": 0.02, "mean_absolute_difference_as_percent_of_the_mean_size": 14.1, "mean_absolute_difference_in_changes_between_members_as_percent_of_their_mean_size": 23.5}, "RPBE against rev-vdW-DF2": {"on_each_member's_sign": {"agree": 3, "disagree": 0}, "on_each_pair's_order": {"agree": 2, "disagree": 1}, "mean_difference": -0.213, "mean_absolute_difference_as_percent_of_the_mean_size": 58.1, "mean_absolute_difference_in_changes_between_members_as_percent_of_their_mean_size": 90.4}}}, {"quantity": "the barrier, as the rise from the reactants to the highest of them, the top and the products, in eV", "methods_and_checks": ["Plane-wave PAW DFT. rev-vdW-DF2 made the structures and vibrations, from starts that learned potentials proposed, and r²SCAN+rVV10, optB88-vdW and RPBE are single points on those structures. optB88-vdW is close kin to rev-vdW-DF2, so their agreement shows little, and RPBE has no dispersion, so it binds large fragments too weakly. A star marks what is adsorbed. Each fragment is alone in its cell on a clean face, where a film that grows is crowded and rough. Energies are electronic, with no zero-point energy unless they say so. Against 15 barriers of small molecules on Ru, Rh, Ir and NiAl, derived from measurements (three are those of functionals that match molecular beams, one of them RPBE), the mean absolute error was 0.41 eV (46% of the mean size) in rev-vdW-DF2, 0.50 (55%) in r²SCAN+rVV10, 0.35 (39%) in optB88-vdW and 0.16 (18%) in RPBE. On average rev-vdW-DF2 put the 7 from the gas 0.56 eV (77%) too low, the 5 splittings on the surface 0.29 eV (31%) too low and the 3 recombinations 0.28 eV (22%) too high. In rev-vdW-DF2, 29 differences between them of over 0.2 eV (0.87 on average) were 58% off, and 86% had the right sign. So rev-vdW-DF2 missed our pass mark (0.2 eV and 25%, with differences under 50% off and 85% right in sign). RPBE met it. Trends between faces are barely tested. No measured case had a halogen, a precursor or a large ligand, or was on Mo or a silicide. In all 26 whole reactions that were checked against tabulated enthalpies (of metal halides, carbonyls and RuO₄), all four methods put the way from the gaseous precursor to the film too far uphill, by a mean 1.6 to 1.9 eV a molecule (47% to 57% of the mean size). Their spread doesn't show this error, and how it's shared among the steps is unknown."], "members": [{"member": "Mo(110)", "note": "MoH2Cp2* has a ring that lies on the slab, and holds its Mo by only one carbon, so it's well on the way to splitting.", "rev-vdW-DF2": 2.57, "r²SCAN+rVV10": 2.7, "optB88-vdW": 2.54, "RPBE": 2.51}, {"member": "Mo(111)", "note": "MoH2Cp2* has a ring that lies on the slab, and holds its Mo by only one carbon, so it's well on the way to splitting. ", "rev-vdW-DF2": 2.25, "r²SCAN+rVV10": 2.41, "optB88-vdW": 2.13, "RPBE": 2.03}, {"member": "Mo(321)", "note": "On the lowest proposed path DFT couldn't converge this step's saddle, so the barrier is only an estimate, which may be too high or too low. MoH2Cp2* has a ring that lies on the slab, and holds its Mo by only one carbon, so it's well on the way to splitting. ", "rev-vdW-DF2": 2.37, "r²SCAN+rVV10": 2.56, "optB88-vdW": 2.42, "RPBE": 2.63}], "agreement": {"margin": 0.05, "all methods but RPBE": {"on_each_member's_sign": {"agree": 3, "disagree": 0}, "on_each_pair's_order": {"agree": 3, "disagree": 0}}, "all methods": {"on_each_member's_sign": {"agree": 3, "disagree": 0}, "on_each_pair's_order": {"agree": 2, "disagree": 1}}, "r²SCAN+rVV10 against rev-vdW-DF2": {"on_each_member's_sign": {"agree": 3, "disagree": 0}, "on_each_pair's_order": {"agree": 3, "disagree": 0}, "mean_difference": 0.16, "mean_absolute_difference_as_percent_of_the_mean_size": 6.7, "mean_absolute_difference_in_changes_between_members_as_percent_of_their_mean_size": 18.7}, "optB88-vdW against rev-vdW-DF2": {"on_each_member's_sign": {"agree": 3, "disagree": 0}, "on_each_pair's_order": {"agree": 3, "disagree": 0}, "mean_difference": -0.0333, "mean_absolute_difference_as_percent_of_the_mean_size": 2.8, "mean_absolute_difference_in_changes_between_members_as_percent_of_their_mean_size": 53.1}, "RPBE against rev-vdW-DF2": {"on_each_member's_sign": {"agree": 3, "disagree": 0}, "on_each_pair's_order": {"agree": 2, "disagree": 1}, "mean_difference": -0.00667, "mean_absolute_difference_as_percent_of_the_mean_size": 7.5, "mean_absolute_difference_in_changes_between_members_as_percent_of_their_mean_size": 150.0}}}]}